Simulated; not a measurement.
{"material": "amorphous Al₀.₇B₀.₃O₀.₉₁N₀.₃₉ on GaN", "family": "amorphous insulators on GaN and silicon carbide", "design": {"channel": "GaN", "host": "Al", "guest": "B", "share": 0.3, "nitrogen": 0.3}, "what": "one cell of amorphous Al₀.₇B₀.₃O₀.₉₁N₀.₃₉", "formula": "Al39B17N22O51", "method": "Quenched from the melt with the learned potential PET-MAD, which also gave the vibrations, and relaxed with its cell in r²SCAN (our DFT code). The gap with vibrations is from one snapshot, so its difference from the gap at rest is noisy. A gap is at Γ. It passes over one filled level for every 20 anions, and up to as many empty ones that are spread over fewer than ten atoms. The optical permittivity is from r²SCAN in VASP.", "check_against_measurements": {"summary": "Barriers for holes were compared with 18 photoemission values from three groups, mostly of simple oxides on GaN. A change of insulator within one group's values was 0.63 eV off, against 1.03 eV for predicting no change, but among the metal oxides alone it was hardly better than predicting no change. Barriers for electrons failed the same check (1.6 eV off, no better than no change), and oxynitrides, the interface's own dipole and the other properties are unchecked.", "properties": {"barrier for holes": {"bar": "missed, with an error in a change of 0.63 eV, where 0.5 was allowed and predicting no change gives 1.03", "least_change_taken_as_resolved": "0.65 eV"}}, "failed": {"barrier for electrons": "an error in a change of 1.63 eV, against a bar of 0.50 and 1.60 for predicting no change"}}, "known_limit": "Against 12 measured cases on GaN and SiC, ten of this method's conduction edges were within about 0.8 eV, as often high as low. MgO's was about 3 eV too low, and that of an oxide of Al and Ti 1.5 eV too high. So a change in the barrier for electrons between insulators was no better than predicting none.", "caveats": ["By our own rule, a cell is partly crystallised if its cations' strongest Bragg peak is over half a perfect crystal's. Glassy ones have 0.15 to 0.4 of it, and some lie between.", "The hybrid's gaps of these glasses can miss those of real films by about 2 eV either way. Silica's is 9.9 eV against a measured 8.9 (Afanas'ev and Stesmans, 2000), and MgO's barriers on GaN are 2.3 eV for holes and 0.1 for electrons, against a measured 1.2 and 2.8 (Supardan and colleagues, 2019)."], "quench_ps": 14.4, "partly_crystallised": false, "density_g_cm3": 2.581, "optical_permittivity_zz": 2.842, "gap_ev": {"r2scan": 3.879, "hse06": 4.806, "dielectric_dependent_pbe0": 6.45, "dielectric_dependent_pbe0_with_vibrations": 6.53}, "cations": {"Al": {"anions_around": 4.154, "median_bond_angstrom": 1.818}, "B": {"anions_around": 3.059, "median_bond_angstrom": 1.423}}, "largest_force_left_ev_angstrom": 0.039, "structure_from_learned_potential": {"lattice_angstrom": [[11.487, 0.0, 0.0], [0.0, 11.487, 0.0], [0.0, 0.0, 11.487]], "sites_fractional": [["Al", 0.6899, 0.3495, 0.0618], ["B", 0.5002, 0.5331, 0.0756], ["Al", 0.9505, 0.2228, 0.7765], ["O", 0.9522, 0.5607, 0.3159], ["O", 0.1656, 0.8139, 0.5408], ["B", 0.7374, 0.3565, 0.4581], ["Al", 0.1099, 0.2187, 0.3908], ["O", 0.03, 0.4606, 0.1018], ["Al", 0.5008, 0.8462, 0.3174], ["B", 0.7315, 0.3131, 0.7736], ["O", 0.3059, 0.3879, 0.6714], ["Al", 0.9795, 0.9797, 0.9177], ["O", 0.4322, 0.2998, 0.8511], ["O", 0.44, 0.8711, 0.9832], ["Al", 0.9642, 0.5836, 0.1725], ["N", 0.9876, 0.2715, 0.929], ["Al", 0.9432, 0.4148, 0.6389], ["O", 0.512, 0.2969, 0.5929], ["N", 0.8381, 0.4206, 0.4947], ["O", 0.669, 0.6252, 0.3142], ["O", 0.2131, 0.5953, 0.7353], ["N", 0.979, 0.0606, 0.767], ["B", 0.5374, 0.2961, 0.8985], ["Al", 0.628, 0.4865, 0.2877], ["Al", 0.1428, 0.2869, 0.8615], ["N", 0.7829, 0.0672, 0.2947], ["O", 0.0636, 0.3452, 0.3115], ["Al", 0.8736, 0.7353, 0.6524], ["O", 0.0191, 0.7314, 0.1545], ["B", 0.5041, 0.102, 0.3109], ["N", 0.1269, 0.2141, 0.0809], ["N", 0.3898, 0.3879, 0.3863], ["Al", 0.1224, 0.3497, 0.1678], ["N", 0.8903, 0.566, 0.6827], ["O", 0.1985, 0.4264, 0.9116], ["O", 0.9871, 0.8474, 0.6362], ["Al", 0.5217, 0.1238, 0.0803], ["N", 0.2609, 0.7751, 0.1486], ["O", 0.8262, 0.9301, 0.1362], ["O", 0.263, 0.0146, 0.4382], ["O", 0.6432, 0.5245, 0.6627], ["O", 0.8885, 0.7237, 0.8204], ["Al", 0.7704, 0.547, 0.575], ["Al", 0.6163, 0.5071, 0.8329], ["O", 0.7551, 0.2011, 0.0928], ["O", 0.6019, 0.0571, 0.5973], ["B", 0.518, 0.7854, 0.5485], ["Al", 0.488, 0.4219, 0.5], ["Al", 0.889, 0.967, 0.6672], ["B", 0.2901, 0.7128, 0.264], ["Al", 0.7373, 0.5908, 0.0119], ["Al", 0.1673, 0.3555, 0.6047], ["B", 0.2394, 0.0492, 0.329], ["O", 0.9851, 0.1624, 0.4444], ["O", 0.4467, 0.5489, 0.5774], ["B", 0.2672, 0.8736, 0.2311], ["O", 0.482, 0.5692, 0.7751], ["B", 0.803, 0.951, 0.2621], ["O", 0.5653, 0.7129, 0.6317], ["O", 0.8302, 0.6502, 0.1157], ["Al", 0.126, 0.7671, 0.05], ["O", 0.8258, 0.9549, 0.9183], ["O", 0.5564, 0.2612, 0.0121], ["Al", 0.9776, 0.4452, 0.4027], ["Al", 0.7705, 0.8255, 0.8512], ["N", 0.5964, 0.8288, 0.4541], ["O", 0.4899, 0.992, 0.2853], ["N", 0.0632, 0.3263, 0.7202], ["Al", 0.2911, 0.8697, 0.48], ["Al", 0.2629, 0.5172, 0.025], ["O", 0.4708, 0.1549, 0.4141], ["Al", 0.1255, 0.5572, 0.8489], ["Al", 0.6837, 0.9364, 0.5704], ["N", 0.2124, 0.9794, 0.228], ["O", 0.6917, 0.3641, 0.2195], ["N", 0.815, 0.8391, 0.3153], ["N", 0.6387, 0.342, 0.8374], ["B", 0.5386, 0.5971, 0.6559], ["B", 0.8753, 0.5962, 0.808], ["N", 0.1839, 0.1306, 0.8147], ["B", 0.1048, 0.8738, 0.6177], ["O", 0.9725, 0.5346, 0.8773], ["Al", 0.7917, 0.0534, 0.0465], ["Al", 0.3371, 0.2434, 0.4053], ["N", 0.6012, 0.5036, 0.0099], ["B", 0.3019, 0.0859, 0.7892], ["B", 0.0219, 0.1894, 0.0195], ["O", 0.1648, 0.6337, 0.9796], ["O", 0.4964, 0.4981, 0.1967], ["Al", 0.8741, 0.7874, 0.1783], ["O", 0.7962, 0.6877, 0.5209], ["Al", 0.5895, 0.8665, 0.0438], ["Al", 0.7249, 0.7394, 0.3952], ["O", 0.6287, 0.0149, 0.0429], ["Al", 0.7119, 0.2065, 0.2528], ["N", 0.8271, 0.2991, 0.7143], ["Al", 0.5877, 0.1798, 0.5197], ["O", 0.2839, 0.604, 0.2946], ["O", 0.0791, 0.878, 0.9612], ["N", 0.7646, 0.8637, 0.6948], ["O", 0.0638, 0.4425, 0.5298], ["Al", 0.3544, 0.4736, 0.2644], ["O", 0.633, 0.4314, 0.4386], ["O", 0.554, 0.1731, 0.2261], ["Al", 0.4067, 0.2738, 0.7031], ["O", 0.1521, 0.9682, 0.6782], ["O", 0.6789, 0.7689, 0.9656], ["O", 0.2585, 0.4235, 0.1511], ["O", 0.2137, 0.2523, 0.503], ["N", 0.3997, 0.5941, 0.0343], ["Al", 0.24, 0.1118, 0.1358], ["O", 0.3647, 0.1321, 0.702], ["O", 0.4089, 0.8234, 0.5595], ["N", 0.7197, 0.2356, 0.4348], ["Al", 0.3453, 0.5371, 0.7009], ["O", 0.3469, 0.9926, 0.851], ["O", 0.5253, 0.7917, 0.1676], ["Al", 0.4009, 0.7465, 0.0726], ["O", 0.957, 0.0876, 0.0281], ["B", 0.3812, 0.9832, 0.9628], ["O", 0.8108, 0.4391, 0.0287], ["N", 0.2421, 0.1737, 0.2951], ["Al", 0.9479, 0.4169, 0.9765], ["O", 0.7591, 0.5715, 0.8589], ["N", 0.3752, 0.0727, 0.0509], ["B", 0.1076, 0.0552, 0.7493], ["Al", 0.8422, 0.1199, 0.4327], ["N", 0.3335, 0.8144, 0.3288], ["O", 0.8226, 0.0122, 0.5385]]}, "structure_after_r2scan": {"lattice_angstrom": [[11.415, 0.19, -0.048], [0.19, 11.422, -0.125], [-0.048, -0.125, 11.652]], "sites_fractional": [["Al", 0.6922, 0.3477, 0.0664], ["B", 0.4994, 0.5314, 0.0771], ["Al", 0.9519, 0.2209, 0.7746], ["O", 0.9477, 0.5645, 0.3185], ["O", 0.1631, 0.8148, 0.5289], ["B", 0.7371, 0.3592, 0.4592], ["Al", 0.1106, 0.2206, 0.3907], ["O", 0.0307, 0.4603, 0.1048], ["Al", 0.5062, 0.8438, 0.3149], ["B", 0.7314, 0.3109, 0.7692], ["O", 0.3047, 0.3916, 0.6727], ["Al", 0.979, 0.9778, 0.9164], ["O", 0.4348, 0.2974, 0.8467], ["O", 0.4344, 0.8709, 0.9849], ["Al", 0.9654, 0.5841, 0.1775], ["N", 0.9941, 0.2702, 0.9246], ["Al", 0.9415, 0.4114, 0.6372], ["O", 0.5097, 0.3004, 0.5892], ["N", 0.8383, 0.4213, 0.4951], ["O", 0.6596, 0.6299, 0.3184], ["O", 0.208, 0.6005, 0.7423], ["N", 0.9811, 0.056, 0.768], ["B", 0.5403, 0.2953, 0.8954], ["Al", 0.6245, 0.4892, 0.2906], ["Al", 0.1446, 0.2851, 0.8536], ["N", 0.7775, 0.0666, 0.3017], ["O", 0.0628, 0.3486, 0.3143], ["Al", 0.8742, 0.7317, 0.6567], ["O", 0.0175, 0.731, 0.1574], ["B", 0.5083, 0.1013, 0.3069], ["N", 0.1206, 0.2119, 0.0888], ["N", 0.3907, 0.3914, 0.3852], ["Al", 0.1225, 0.3483, 0.1729], ["N", 0.886, 0.563, 0.6861], ["O", 0.1985, 0.4226, 0.9104], ["O", 0.991, 0.8384, 0.6403], ["Al", 0.5208, 0.1288, 0.0781], ["N", 0.2608, 0.7748, 0.1484], ["O", 0.8328, 0.9342, 0.1396], ["O", 0.2634, 0.0164, 0.4343], ["O", 0.6411, 0.523, 0.6645], ["O", 0.8849, 0.7215, 0.8222], ["Al", 0.7662, 0.5485, 0.5769], ["Al", 0.6156, 0.5081, 0.8333], ["O", 0.7554, 0.1981, 0.0982], ["O", 0.6046, 0.0633, 0.5982], ["B", 0.5173, 0.7876, 0.549], ["Al", 0.4861, 0.4268, 0.5003], ["Al", 0.8909, 0.9633, 0.668], ["B", 0.292, 0.7132, 0.2618], ["Al", 0.7394, 0.5824, 0.0139], ["Al", 0.1673, 0.3568, 0.6049], ["B", 0.2427, 0.0521, 0.3265], ["O", 0.9867, 0.1626, 0.44], ["O", 0.4411, 0.5529, 0.5818], ["B", 0.2708, 0.8742, 0.229], ["O", 0.4802, 0.575, 0.7765], ["B", 0.8002, 0.9515, 0.2635], ["O", 0.5652, 0.7134, 0.6306], ["O", 0.8298, 0.6478, 0.1154], ["Al", 0.1231, 0.7653, 0.0544], ["O", 0.825, 0.9555, 0.9188], ["O", 0.5596, 0.2625, 0.0084], ["Al", 0.9764, 0.4511, 0.4063], ["Al", 0.7672, 0.8284, 0.8506], ["N", 0.5964, 0.8321, 0.4588], ["O", 0.4987, 0.99, 0.2805], ["N", 0.063, 0.3216, 0.7155], ["Al", 0.29, 0.8709, 0.4749], ["Al", 0.2611, 0.5107, 0.027], ["O", 0.4742, 0.1542, 0.4107], ["Al", 0.1236, 0.5578, 0.8529], ["Al", 0.6848, 0.9378, 0.5711], ["N", 0.2162, 0.9819, 0.226], ["O", 0.6932, 0.366, 0.2227], ["N", 0.8048, 0.8373, 0.3102], ["N", 0.6395, 0.3411, 0.8349], ["B", 0.5358, 0.5996, 0.658], ["B", 0.8724, 0.5934, 0.8099], ["N", 0.1869, 0.125, 0.8137], ["B", 0.1069, 0.867, 0.6155], ["O", 0.9714, 0.5313, 0.8788], ["Al", 0.7922, 0.0513, 0.0466], ["Al", 0.3395, 0.2475, 0.4038], ["N", 0.6022, 0.5026, 0.0128], ["B", 0.3078, 0.0871, 0.7848], ["B", 0.0226, 0.1897, 0.018], ["O", 0.161, 0.6293, 0.985], ["O", 0.495, 0.4981, 0.197], ["Al", 0.8697, 0.7873, 0.1759], ["O", 0.7982, 0.6868, 0.5226], ["Al", 0.5857, 0.8672, 0.0435], ["Al", 0.7265, 0.7394, 0.3981], ["O", 0.6275, 0.0145, 0.0434], ["Al", 0.7113, 0.2072, 0.2553], ["N", 0.8267, 0.2954, 0.7085], ["Al", 0.5893, 0.182, 0.5166], ["O", 0.2786, 0.6056, 0.2922], ["O", 0.0782, 0.8737, 0.9629], ["N", 0.7657, 0.866, 0.6955], ["O", 0.0621, 0.4463, 0.533], ["Al", 0.3535, 0.4736, 0.2632], ["O", 0.6318, 0.4385, 0.4408], ["O", 0.5523, 0.1753, 0.2244], ["Al", 0.4087, 0.2744, 0.6998], ["O", 0.156, 0.9585, 0.6795], ["O", 0.6771, 0.7733, 0.9613], ["O", 0.2592, 0.4191, 0.1514], ["O", 0.2166, 0.2559, 0.5004], ["N", 0.396, 0.5896, 0.0354], ["Al", 0.24, 0.1127, 0.1369], ["O", 0.3625, 0.1348, 0.6961], ["O", 0.4057, 0.8247, 0.5585], ["N", 0.7194, 0.2386, 0.4374], ["Al", 0.3417, 0.5416, 0.704], ["O", 0.3635, 0.9998, 0.8474], ["O", 0.5252, 0.789, 0.1631], ["Al", 0.3998, 0.7448, 0.0692], ["O", 0.9559, 0.0899, 0.0225], ["B", 0.383, 0.9874, 0.9611], ["O", 0.8129, 0.4315, 0.0289], ["N", 0.2452, 0.177, 0.2946], ["Al", 0.9523, 0.4162, 0.9779], ["O", 0.7576, 0.5684, 0.8619], ["N", 0.374, 0.0778, 0.049], ["B", 0.1112, 0.0478, 0.7514], ["Al", 0.8438, 0.118, 0.4355], ["N", 0.3381, 0.8142, 0.3257], ["O", 0.8269, 0.01, 0.5395]]}, "run_times": ["r²SCAN and HSE06 on the channel's crystal in our DFT code (4 atoms): 11 s on 16 vCPUs (Intel Xeon).", "melt, quench and vibrations of the glass with PET-MAD, 6 runs (129 atoms): 2,514 to 3,375 s each on 4 vCPUs (AMD EPYC).", "r²SCAN relaxation of the glass in our DFT code, 6 runs (129 atoms): 149 to 229 s each on 16 vCPUs (AMD EPYC, Intel Xeon).", "levels of the glass in our DFT code, once with HSE06 and twice with dielectric-dependent PBE0, 6 runs (129 atoms): 177 to 288 s each on 16 vCPUs (AMD EPYC, Intel Xeon).", "melt and quench of the insulator on the channel with PET-MAD, 10 runs (314 atoms): 921 to 5,056 s each on 16 vCPUs (AMD EPYC, Intel Xeon).", "r²SCAN relaxation of the stack in our DFT code, 10 runs (404 atoms): 384 to 1,443 s each on 16 vCPUs (AMD EPYC, Intel Xeon)."]}